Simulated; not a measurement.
{"formula": "HfNb4In", "space_group": "Cmmm", "property": "Bader charges", "method": {"name": "r²SCAN, with Bader's analysis of the density", "program": "our DFT code", "known_error": "In our tests on over 100 crystals, our DFT code's and VASP's mean charges of an element differed by 0.01 e in the median, and by about 0.3 e at most, in perchlorates, where our DFT code's match a calculation with all the electrons."}, "notes": ["A Bader charge is not an oxidation state: in a salt it's usually smaller, and in an alloy it also counts how the atoms share the space.", "Our own script averages the atoms' charges, and gives any maximum of the density on a bond between two like atoms of a non-metal or metalloid to those atoms.", "Electrons between the atoms, as in an electride, count as an atom's unless the density has a maximum there.", "The values leave out spin–orbit coupling."], "values": {"mean_charges_e": {"Hf": 0.85, "Nb": -0.05, "In": -0.66}, "mean_basin_volumes_Å3": {"Hf": 17.7, "Nb": 19.1, "In": 22.8}}, "structure": {"cell": {"a": 4.892, "b": 9.973, "c": 4.798}, "sites": [["Hf", "2a", 0, 0, 0], ["Nb", "4i", 0, 0.3111, 0], ["Nb", "4j", 0, 0.1789, 0.5], ["In", "2c", 0.5, 0, 0.5]], "relaxed_in": "r²SCAN", "starting_structure": "a calculated one from the Alexandria database"}, "ground_state": {"method": "r²SCAN", "program": "our DFT code", "energy_above_hull_meV_per_atom": 91, "magnetic_order": "none"}, "run_times": {"this_property": ["Our DFT code, r²SCAN single point with Bader charges (6 atoms, 768 k-points): 38 s on 4 vCPUs (Intel Xeon)."]}}